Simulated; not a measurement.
{"formula": "BaSrTeSe", "space_group": "R3m", "property": "Pockels effect", "method": {"name": "r²SCAN perturbation theory for χ⁽²⁾, the Raman tensors and the Born charges, and r²SCAN+rVV10 finite displacements for the vibrations at Γ, in a clamped cell at 0 K and at low optical frequency", "program": "The DFT code, with our own scripts for combining those by Veithen, Gonze and Ghosez's formula", "known_error": "In our tests on ten bulk crystals with gaps over 1.5 eV in r²SCAN, a main entry was typically 16% from the measured one and 0.6 to 1.3 times it, but three or four times off against films of AlN and GaN, and other entries were rougher."}, "notes": ["r is in Voigt's notation, with x along a and z along c. Symmetry gives the entries that aren't listed, and all change sign in the inverted crystal.", "Each largest value is over all polarisations of the light and directions of the field. The field's sense, which isn't given, is the one that makes r positive, and its parts' signs follow that.", "A field E changes the refractive index n by −n³rE/2.", "The values leave out spin–orbit coupling.", "The remaining notes are on the crystal's structure and ground state.", "The gap in r²SCAN+rVV10 is typically 20 to 30% too narrow, by our tests.", "With spin–orbit coupling a gap in r²SCAN+rVV10 is usually too narrow, so it needn't be nearer the real one than the gap without."], "values": {"largest_r_pm_per_V": 0.44, "largest_n3r_pm_per_V": 5.16, "largest_n3r_over_the_permittivity_along_the_field_pm_per_V": 0.47, "of_the_largest_r": {"light_polarised": "at θ = 57° from z and φ = 30° from x", "field": "at θ = 60° from z and φ = 30° from x", "electrons_part_pm_per_V": 0.23, "ions_part_pm_per_V": 0.21, "clamped_permittivity_along_the_field": 11.0, "vibrations_that_give_most": [{"frequency_cm-1": 83, "part_pm_per_V": 0.22, "kinetic_energy": "59% on Ba, 29% on Sr and 12% on Te"}, {"frequency_cm-1": 144, "part_pm_per_V": 0.18, "kinetic_energy": "74% on Sr and 22% on Ba"}, {"frequency_cm-1": 119, "part_pm_per_V": -0.14, "kinetic_energy": "42% on Se and 39% on Sr"}]}, "r_pm_per_V": {"r51": 0.29, "r13": 0.27, "r22": -0.17, "r33": 0.12}, "electrons_parts_pm_per_V": {"r51": 0.13, "r13": 0.13, "r22": -0.2, "r33": -0.23}, "ions_parts_pm_per_V": {"r51": 0.16, "r13": 0.14, "r22": 0.03, "r33": 0.35}, "refractive_indices_for_light_polarised": {"across c": 2.27, "along c": 2.267}}, "structure": {"cell": {"a": 4.682, "c": 23.055}, "sites": [["Ba", "3a", 0, 0, 0], ["Sr", "3a", 0, 0, 0.49], ["Te", "3a", 0, 0, 0.2403], ["Se", "3a", 0, 0, 0.749]], "relaxed_in": "r²SCAN+rVV10", "starting_structure": "a calculated one from the Alexandria database"}, "ground_state": {"method": "r²SCAN+rVV10", "program": "dft", "energy_above_hull_meV_per_atom": 39, "magnetic_order": "none"}, "notes_on_the_results": {"notes": ["The electrons' response keeps r²SCAN's own gap, which is about 2.2 eV on its k-mesh, though a mesh can miss the band edges. The cell is clamped, as above its acoustic resonances, so the part that a piezoelectric strain adds is left out.", "The product n³r is largest for about the same light and field as r.", "The ratio of n³r to the clamped permittivity along the field is largest for about the same light and field as r."]}, "run_times": {"this_property": ["r²SCAN DFPT Raman tensors and χ⁽²⁾ with their ground state (4 atoms, 5×5×5 k-mesh, 7×7×7 k-mesh for the density and further k-points of its own for the field's response): 2.2 min on 16 vCPUs (Intel Xeon).", "r²SCAN+rVV10 finite-difference Γ-point phonons with their ground state (4 atoms, 108 k-points): 14 s on 16 vCPUs (AMD EPYC).", "r²SCAN DFPT permittivity and Born charges with their ground state (4 atoms, 108 k-points, further k-points of its own for the field's response): 67 s on 4 vCPUs (Intel Xeon).", "Together these used 44 vCPU-minutes."]}}